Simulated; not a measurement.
{"formula": "CaYPd4In2", "space_group": "P-6m2", "property": "optical response and colour of a metal", "method": {"name": "r²SCAN", "program": "dft", "known_error": "In our tests on 21 metals, its reflectance near 633 nm missed the measured one by 4 percentage points in the median, but by 19 to 28 in copper, TiN and AuAl₂, and in an earlier test by 38 in VN."}, "notes": ["The spectrum is that of independent particles, without local fields or spin–orbit coupling. The free electrons' damping isn't calculated, but taken as 0.1 eV. The transitions between bands are smeared by 0.1 eV, and their lifetimes, which would smooth peaks and dips, are left out.", "A reflectance is a flat surface's at normal incidence, and the colour is that of its mirror reflection in daylight. They and ε are means over polarisations. The film is free-standing and has that mean ε, and the sunlight is AM1.5G. The sphere is far smaller than the wavelength, and a value for a range is a mean over photon energy.", "The lowest plasmon is taken as the first energy at which ε₁ rises through zero with an ε₂ under 2, or under 5 if that zero is sharp. The strongest peak of energy loss can lie far higher. Over 8 eV ε₁ often grazes zero, so the plasmon can be many eV wide, and another zero could have counted. Its energy hasn't been tested against measurement."], "structure": {"cell": {"a": 4.587, "c": 8.969}, "sites": [["Ca", "1a", 0, 0, 0], ["Y", "1d", "1/3", "2/3", 0.5], ["Pd", "2g", 0, 0, 0.3377], ["Pd", "2h", "1/3", "2/3", 0.1735], ["In", "2i", "2/3", "1/3", 0.2503]], "relaxed_in": "r²SCAN", "starting_structure": "a calculated one from the Open Quantum Materials Database"}, "values": {"unscreened_plasma_energy_of_free_electrons_eV": 5.31, "least_unscreened_plasma_energy_over_polarisations_eV": 3.88, "polarisation_of_plasmon_and_onset": "across c", "lowest_plasmon_eV": 10.87, "interband_onset_eV": null, "reflectance_percent": {"450 nm": 43, "550 nm": 45, "633 nm": 60, "650 nm": 64}, "permittivity_at_633_nm": {"ε1": -5.7, "ε2": 8.1}, "interband_ε2": {"0.5 eV": 92, "0.75 eV": 35, "1 eV": 15, "1.25 eV": 10, "1.5 eV": 11, "2 eV": 7.7, "3 eV": 7.6, "5 eV": 5.3}, "plasmonic_quality_−ε1/ε2_at_633_nm": 0.7, "colour_CIELAB": {"L*": 75, "a*": 8, "b*": 5, "C*": 10}, "sunlight_absorbed_by_an_opaque_piece_percent": 34, "daylight_through_a_10_nm_film_percent": 45, "width_of_hyperbolic_range_eV": 0.0, "absorption_of_a_small_sphere_in_water_um2_per_um3": {"400 to 700 nm": 30, "700 to 1350 nm": 5.0}, "mean_interband_ε2_from_800_to_2500_nm": 26}, "ground_state": {"method": "r²SCAN", "program": "dft", "energy_above_hull_meV_per_atom": 11, "magnetic_order": "none"}, "notes_on_the_results": {"notes": ["The free electrons' plasma energy is 5.31 eV (5.9 across c and 3.9 along c). The plasmon is given for light polarised across c, where the crystal conducts best. That polarisation's ε₁ first rises through zero at 3.44 eV, but with an ε₂ of 6.9 that is too damped to count as a plasmon. The lowest zero that is sharp, or has little loss, is the plasmon at 10.87 eV. By axis, the lowest plasmons are: none under 8 eV (a zero at 3.44 eV is too damped) across c and 5.67 eV (a zero at 1.38 eV is too damped) along c.", "For light polarised across c, the ε₂ of the transitions between bands is already over 1 at 0.3 eV, the lowest energy that is looked at, so no onset is given. A clear window, in which it stays under 1 just above the plasmon, is looked for only where the plasmon lies under 5 eV.", "At 633 nm, depending on the polarisation, it reflects 63% across c and 55% along c, a contrast of 7 points by the unrounded values.", "The absorption of a small sphere of it in water has no strong, clear peak between 0.5 and 5 eV, but rises to 70 μm² per μm³ by 5 eV. The sphere's plasmon needs ε₁ near −3.5 and a small ε₂.", "From 5.67 eV to 6.99 eV, ε₁ is negative for one polarisation and positive for another, and that is the widest of several such stretches. But to count as hyperbolic it has to be larger in size than ε₂ in both, and no such range is 0.05 eV wide. Within that stretch it comes nearest at 6.58 eV, where ε is −0.56 + 3.0i across c and 0.74 + 4.1i along c."]}, "run_times": {"this_property": ["r²SCAN single point with independent-particle optics (8 atoms, 500 k-points, 139 bands, k·p interpolation between the k-points): 1.7 min on 4 vCPUs (AMD EPYC)."]}}